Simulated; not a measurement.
{"formula": "NbSeI", "space_group": "R3m", "property": "dielectric response", "method": {"name": "r²SCAN+rVV10 finite displacements for the vibrations and the Born charges, by forces and Berry phases, and HSE06 perturbation theory for the electronic permittivity, at 0 K, in its magnetic order", "program": "dft", "known_error": "In our tests of this method on magnetic insulators in which HSE06 gave a value, most of them with a U, the electronic permittivity was typically 5% from the measured one (12 crystals, whose mean errors reached 10%), and the static one typically 7% (15, many measured at room temperature, whose mean errors reached 21%), but no tested crystal had a moment on a 4d or 5d metal."}, "notes": ["Perturbation theory here doesn't take r²SCAN with spin, so the electronic permittivity is HSE06's, on the same structure.", "The indices and the reflectance, at normal incidence, hold well below the gap and above the vibrations, and the polarisability is by Clausius and Mossotti's relation. A single permittivity is a mean over directions, and the single index and the reflectance follow from the mean electronic permittivity. The principal indices are listed lowest first, and the birefringence is their spread.", "Tensors have x along a and y in the plane of a and b, and a Born tensor is that of the atom at its site's listed position, with a row for each direction of the field. An element's sites are numbered in the structure's order.", "The listed frequencies are harmonic, at Γ and transverse, with each degenerate set given once. Stability away from Γ wasn't calculated.", "The static permittivity is for a cell that keeps its shape, so it leaves out any part from a piezoelectric strain.", "The values leave out spin–orbit coupling.", "The remaining notes are on the crystal's structure and ground state.", "Without a U, the gap in r²SCAN+rVV10 of a compound with moments on an open d shell can be several times too narrow.", "r²SCAN+rVV10 can choose the wrong magnetic order, or give one to a crystal that really has none."], "caution": "Some of these results are doubtful; see the notes after them.", "structure": {"cell": {"a": 7.74, "c": 18.4}, "sites": [["Nb", "3a", 0, 0, 0], ["Nb", "9b", 0.1348, 0.8652, 0.8785], ["Se", "3a", 0, 0, 0.7804], ["Se", "9b", 0.1548, 0.8452, 0.6165], ["I", "3a", 0, 0, 0.2848], ["I", "9b", 0.1626, 0.8374, 0.1165]], "relaxed_in": "r²SCAN+rVV10", "starting_structure": "a measured one from the Crystallography Open Database"}, "values": {"static_permittivity": 9.02, "electronic_permittivity": 7.86, "ionic_permittivity": 1.17, "refractive_index": 2.8, "principal_refractive_indices": [2.745, 2.831, 2.831], "birefringence": 0.086, "reflectance_below_the_gap": 0.225, "electronic_polarisability_Å3_per_formula_unit": 13.2, "static_permittivity_tensor": [[9.41, 0, 0], [0, 9.41, 0], [0, 0, 8.25]], "electronic_permittivity_tensor": [[8.01, 0, 0], [0, 8.01, 0], [0, 0, 7.54]], "born_charges_e": [{"site": "Nb1", "mean": 0.39, "tensor": [[-0.72, 0, 0], [0, -0.72, 0], [0, 0, 2.61]]}, {"site": "Nb2", "mean": 1.45, "tensor": [[2.45, -1.01, -0.71], [-1.01, 1.28, 0.41], [-0.42, 0.24, 0.62]]}, {"site": "Se1", "mean": -0.39, "tensor": [[-0.36, 0, 0], [0, -0.36, 0], [0, 0, -0.46]]}, {"site": "Se2", "mean": -0.26, "tensor": [[-0.37, 0.17, 0.36], [0.17, -0.17, -0.21], [0.19, -0.11, -0.24]]}, {"site": "I1", "mean": -0.91, "tensor": [[-1.23, 0, 0], [0, -1.23, 0], [0, 0, -0.26]]}, {"site": "I2", "mean": -0.89, "tensor": [[-0.58, -0.42, -0.11], [-0.42, -1.07, 0.06], [-0.16, 0.09, -1.02]]}], "infrared_active_frequencies_cm-1": [81, 94, 98, 100, 106, 117, 122, 125, 135, 150, 160, 205, 211, 217, 221, 243, 277, 293, 311], "permittivity_that_each_adds": [0.01, 0.02, 0.03, 0.09, 0.09, 0.02, 0.08, 0.1, 0.0, 0.38, 0.04, 0.2, 0.05, 0.02, 0.01, 0.01, 0.0, 0.0, 0.0], "other_optical_frequencies_cm-1": [81, 97, 239], "highest_polar_longitudinal_frequency_cm-1": 311}, "ground_state": {"method": "r²SCAN+rVV10", "program": "dft", "energy_above_hull_meV_per_atom": 0, "magnetic_order": "ferromagnetic", "kind_of_order_is_decided_in_this_method": false}, "notes_on_the_results": {"notes": ["Of the 1.17 that the ions add to the mean permittivity, 0.38 comes from the vibration at 150 cm⁻¹ (kinetic energy 44% Se, 33% Nb and 23% I), 0.20 from that at 205 cm⁻¹ (51% Nb and 49% Se) and 0.10 from that at 125 cm⁻¹ (43% Se, 33% I and 24% Nb). The polar vibrations' mean frequency, weighted by what each adds and taken over inverse squares, is 139 cm⁻¹.", "The lowest optical vibration's kinetic energy is 41% Se, 34% I and 25% Nb, and the highest one's 52% Nb and 48% Se.", "Where the gap without exact exchange is narrow or closed, as it is here, HSE06's electronic permittivity can be far off.", "For comparison, the crystal was relaxed again and calculated wholly in PBEsol, with a U of 3.5 eV on Nb, without dispersion forces. Its volume there is 0.1% smaller. Its gap on the k-mesh is then 0.80 eV. That gives a mean electronic permittivity of 9.39 and a static one of 10.7, with the lowest vibration at 71 cm⁻¹. That relaxation, and any run in PBEsol with phonons or Berry phases, count in this record's times, but not in its values.", "The remaining notes are on the crystal's structure and ground state.", "The crystal's relaxation began in space group F-43m with 12 atoms in the primitive cell, and didn't keep that symmetry.", "The magnetic order is undecided, since the lowest states are too close to rank with confidence."]}, "run_times": {"this_property": ["r²SCAN+rVV10 finite-difference Γ-point phonons with their ground state (12 atoms, 4×4×4 k-mesh, spin-polarised): 5.1 min on 16 vCPUs (Intel Xeon).", "r²SCAN+rVV10 single point with Berry-phase polarisation, 19 runs (12 atoms, 5×5×5 k-mesh, spin-polarised): 17 to 72 s each on 16 vCPUs, summing to 11 min.", "HSE06 single point (12 atoms, 3×3×3 k-mesh, spin-polarised): 88 s on 16 vCPUs (Intel Xeon).", "HSE06 DFPT permittivity and Born charges with their ground state (12 atoms, 3×3×3 k-mesh, further k-points of its own for the field's response, spin-polarised): 6.4 min on 32 vCPUs (AMD EPYC).", "PBEsol+U single point, 3 runs (12 atoms, spin-polarised): from 14 s (3×3×3 k-mesh) to 27 s (5×5×5 k-mesh) on 4 vCPUs (AMD EPYC), summing to 66 s.", "PBEsol+U relaxation (12 atoms, 4×4×4 k-mesh, spin-polarised, 8 steps): 19 s on 16 vCPUs (AMD EPYC).", "PBEsol+U single point with band energies, 2 runs (12 atoms, 5×5×5 k-mesh, spin-polarised): 21 s (bands at 32 k-points) and 23 s (bands at 64 k-points) on 16 vCPUs (AMD EPYC).", "PBEsol+U single point with band energies (12 atoms, 5×5×5 k-mesh, bands at 22 k-points, spin-polarised): 47 s on 4 vCPUs (AMD EPYC).", "PBEsol+U DFPT Γ-point phonons, permittivity and Born charges with their ground state (12 atoms, 4×4×4 k-mesh, further k-points of its own for the field's response, spin-polarised): 4.8 min on 16 vCPUs (Intel Xeon).", "Together these used 9.8 vCPU-hours."]}}